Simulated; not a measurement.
{"formula": "Pt4CuAl3", "space_group": "I4/mmm", "property": "relaxed structure and formation energy", "method": {"name": "r²SCAN", "program": "our DFT code", "known_error": "On alloys and other crystals with few anions or none in our tests, it missed measured formation enthalpies by 0.05 eV per atom and volumes by 1.5% on average. Its competing phases and elements may have used any of our builds. Put on one zero, their energies agreed within 0.13 meV per atom in nine of ten, but about one magnetic run in fifty ended in another state."}, "notes": ["A learned potential took the relaxation's first steps, and DFT finished it. No distortion of lower symmetry was looked for, except any that an order of spins or orbitals brings, so the crystal may be unstable against one.", "The values with spin–orbit coupling rest on a further run, with no atom moved. All the others leave it out. In our tests on six compounds, our DFT code and VASP differed by 0.01 eV per atom on average in the coupling's effect on the formation energy.", "The hull is built from a list of measured and predicted phases of these elements, in the same method. Most of those were relaxed by a learned potential and then loosely by DFT, which in a few left the potential's cell as it was.", "In our tests the cohesive energies of 22 transition metals missed by 0.4 eV per atom on average, and a compound carries its elements' errors in proportion.", "The states at the Fermi level are averaged over about 0.1 eV.", "A label such as Al1 counts that element's sites, in the structure's order.", "The formation energy is relative to fcc Pt, fcc Cu and fcc Al.", "Our list of phases has no other structure of this formula, so none was compared."], "values": {"formation_energy_eV_per_atom": -0.902, "energy_above_hull_meV_per_atom": 31, "cohesive_energy_eV_per_atom": 5.58, "band_gap_eV": 0.0, "states_at_fermi_level_per_eV_per_atom": 0.19, "unenhanced_sommerfeld_coefficient_mJ_per_K2_per_mol_of_atoms": 0.44, "density_g_per_cm3": 13.67, "volume_Å3_per_atom": 14.04, "magnetic_order": "none", "formation_energy_with_spin_orbit_eV_per_atom": -0.873, "band_gap_with_spin_orbit_eV": 0.0, "states_at_fermi_level_with_spin_orbit_per_eV_per_atom": 0.2, "dimensions_of_bonding": 3, "is_polar": false, "nearest_neighbours_Å": {"Pt–Al": 2.61, "Pt–Cu": 2.7}, "neighbours": {"Pt": "6 Al (2 at 2.61, 2 at 2.66 and 2 at 2.70 Å), 2 Cu at 2.70 Å and 4 Pt at 2.82 Å [cuboctahedron]", "Cu": "8 Pt at 2.70 Å and 4 Al at 2.82 Å [cuboctahedron]", "Al1": "8 Pt at 2.70 Å and 4 Cu at 2.82 Å [cuboctahedron]", "Al2": "8 Pt (4 at 2.61 and 4 at 2.66 Å) and 4 Al at 2.82 Å [cuboctahedron]"}, "shortest_distances_of_other_pairs_Å": {"Cu–Cu": 3.98}, "lowest_mixture_of_other_formulas": [{"formula": "PtAl", "space_group": "P2_13", "share_of_atoms": 0.5, "formation_energy_eV_per_atom": -1.11, "structure_is_from": "the Materials Project"}, {"formula": "Pt2CuAl", "space_group": "I4/mmm", "share_of_atoms": 0.5, "formation_energy_eV_per_atom": -0.758, "structure_is_from": "Alexandria"}], "energy_above_that_mixture_meV_per_atom": 31}, "structure": {"cell": {"a": 3.985, "c": 14.152}, "sites": [["Pt", "8g", 0, 0.5, 0.1284], ["Cu", "2a", 0, 0, 0], ["Al", "2b", 0, 0, 0.5], ["Al", "4e", 0, 0, 0.2471]], "relaxed_in": "r²SCAN", "before_relaxation": {"source": "a calculated one from the Alexandria database", "space_group": "I4/mmm", "cell": {"a": 4.013, "c": 14.32}, "sites": [["Pt", "8g", 0, 0.5, 0.1288], ["Cu", "2a", 0, 0, 0], ["Al", "2b", 0, 0, 0.5], ["Al", "4e", 0, 0, 0.2473]]}}, "notes_on_the_results": {"notes": ["The relaxed crystal is itself among the listed phases, one from Alexandria.", "No lower state came from starting with parallel spins.", "Its electrons could fill whole bands, but these overlap the next by at least 1.62 eV."]}, "run_times": {"relaxation_and_ground_state": ["The learned potential PET-MAD, first guess at the structure, which DFT may not use (8 atoms): 11 s on 4 vCPUs (AMD EPYC).", "Our DFT code, r²SCAN single point, 5 runs (8 atoms): from 8 s (72 k-points, spin-polarised) to 15 s (800 k-points) on 4 vCPUs (AMD EPYC), summing to 56 s.", "Our DFT code, r²SCAN relaxation (8 atoms, 400 k-points, 5 steps): 18 s on 4 vCPUs (AMD EPYC).", "Our DFT code, r²SCAN relaxation (8 atoms, 800 k-points, 4 steps): 9 s on 16 vCPUs (AMD EPYC).", "Our DFT code, r²SCAN single point with band energies (8 atoms, 400 k-points, bands at 184 k-points): 21 s on 4 vCPUs (AMD EPYC).", "Our DFT code, r²SCAN single point with density of states (8 atoms, 243 k-points, 1,944-point k-mesh for the density of states): 18 s on 4 vCPUs (AMD EPYC).", "Our DFT code, r²SCAN+SOC single point with density of states (8 atoms, 243 k-points, 1,944-point k-mesh for the density of states): 18 s on 16 vCPUs (AMD EPYC).", "Together these used 15 vCPU-minutes."]}}